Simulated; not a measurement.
{"formula": "Ti4VH10", "space_group": "I4/m", "property": "plasma frequency and Fermi velocity", "method": {"name": "r²SCAN", "program": "The DFT code and BoltzTraP2 26.3.1", "known_error": "In our tests on 28 metals, its plasma frequencies missed the measured ones by 13% in the median and were mostly too high, most of all in the magnets Fe and FeSn, at 1.7 and 2.6 times the measured."}, "notes": ["BoltzTraP2 interpolated the bands from 1998 irreducible k-points. The sums over the Fermi surface are at 300 K, without spin–orbit coupling. The plasma frequency is Drude's, unscreened. All electrons are taken to have one mean free path λ, which isn't calculated. Correlations that make electrons heavier are left out.", "These are the figures of the magnetic order that is given, and can change much with that order.", "The remaining notes are on the crystal's structure and ground state.", "r²SCAN can give a metal moments that are too large, or that the real one lacks, and can choose the wrong order."], "values": {"plasma_frequency_eV": 2.68, "rms_fermi_velocity_1e5_m_per_s": 2.11, "resistivity_times_mean_free_path_1e-16_ohm_m2": 16.5, "lowest_plasma_frequency_eV": 2.6, "highest_plasma_frequency_eV": 2.72, "resistivity_times_mean_free_path_along_best_axis_1e-16_ohm_m2": 15.6, "resistivity_times_mean_free_path_along_worst_axis_1e-16_ohm_m2": 18.7, "spin_polarisation_of_current_percent": -18}, "structure": {"cell": {"a": 6.94, "c": 4.364}, "sites": [["Ti", "8h", 0.2009, 0.3981, 0], ["V", "2a", 0, 0, 0], ["H", "4d", 0, 0.5, 0.25], ["H", "16i", 0.0978, 0.197, 0.2468]], "relaxed_in": "r²SCAN", "starting_structure": "a calculated one from the Alexandria database"}, "ground_state": {"method": "r²SCAN", "program": "dft", "energy_above_hull_meV_per_atom": 10, "magnetic_order": "ferromagnetic"}, "notes_on_the_results": {"notes": ["The plasma frequency is 2.72 eV in the ab plane and 2.60 along c, with a root mean square of 2.68.", "The resistivity times λ is 15.6 × 10⁻¹⁶ Ω m² in the ab plane and 18.7 along c, with a harmonic mean of 16.5.", "The mean plasma frequency is 1.72 eV for the majority spin and 2.06 eV for the minority spin, which add in squares. In these sums the two spins have 0.28 and 0.16 states per eV and atom, with root-mean-square velocities of 1.69 and 2.71 × 10⁵ m/s. With one relaxation time, the current's spin polarisation is 18%, in favour of the minority spin."]}, "run_times": {"this_property": ["r²SCAN single point with band energies, 8 runs (15 atoms, 1,280 k-points, spin-polarised): from 16 s (bands at 320 k-points) to 69 s (bands at 999 k-points) on 16 vCPUs (Intel Xeon), summing to 5.1 min.", "BoltzTraP2, band interpolation and Boltzmann transport, 4 runs (15 atoms): from 5 s (13 bands, 112 irreducible k-points) to 26 s (14 bands, 1,998 irreducible k-points) on 4 vCPUs (AMD EPYC), summing to 44 s.", "Together these used 85 vCPU-minutes."]}}